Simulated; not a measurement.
{"formula": "Mg3Pd2Zn9", "space_group": "Immm", "property": "orbital make-up of the electronic states", "method": {"name": "r²SCAN, with Löwdin's projections of the states", "program": "our DFT code", "known_error": "In our tests on 61 crystals, our DFT code and VASP agreed within 0.05 eV on a centre and 1 point on a share nine times in ten, but another choice of orbitals often changes a share by 10 to 60% of itself, and typically moves a centre by 0.1 eV, or by 0.3 for an early metal's d and 0.7 for a metal's p."}, "notes": ["Our DFT code projects the states on free atoms' orbitals, made orthogonal by Löwdin's method, and our own script averages over energy, so counts and shares are approximate.", "A shell's centre is the mean energy of the middle 80% of its filled states, over all its element's atoms, and its marks are the means around their 10% and 90% points. Its count includes its share of the bonds, so a formally empty shell has one too.", "In our tests against measurement (in arXiv:1505.05245 and arXiv:2007.11150), r²SCAN put the d states of Zn and Cd 1.6 to 3.2 eV too high.", "Energies are from the Fermi level, and states are counted down to −12 eV, or −17 for Zn 3d. A shell may have gaps between its marks, so its centre is a mean and needn't be a level. Weight in a distant band can pull a mark far out, and the centre too.", "Densities of states are of both spins, and are converged to about 5%, except beside narrow peaks and in dips. Those at the Fermi level are averaged over about 0.1 eV, so beside a steep edge they take in its tail."], "caution": "Some of these results are doubtful; see the notes after them.", "structure": {"cell": {"a": 4.265, "b": 8.562, "c": 12.384}, "sites": [["Mg", "2a", 0, 0, 0], ["Mg", "4i", 0, 0, 0.3066], ["Pd", "4h", 0, 0.1819, 0.5], ["Zn", "2d", 0.5, 0, 0.5], ["Zn", "8l", 0, 0.2697, 0.1235], ["Zn", "8l", 0, 0.3553, 0.3239]], "relaxed_in": "r²SCAN", "starting_structure": "a calculated one from the Alexandria database"}, "values": {"filled_shells": {"Pd 4d": {"electrons_per_atom": 9.6, "centre_eV": -3.44, "lower_mark_eV": -5.1, "upper_mark_eV": -2.1}, "Zn 3d": {"electrons_per_atom": 10.0, "centre_eV": -7.73, "lower_mark_eV": -8.3, "upper_mark_eV": -7.1}}, "states_at_the_fermi_level_per_eV_per_atom": 0.33, "mean_states_per_eV_per_atom_in_ranges_from_the_fermi_level": {"−1.5 to 0 eV": 0.31, "−0.3 to 0 eV": 0.32, "0 to 0.3 eV": 0.28, "0 to 1.5 eV": 0.29}, "shares_at_the_fermi_level_percent": {"Pd 4d": 8, "Zn 3d": 1, "the rest": 91}, "states_at_the_fermi_level_per_eV_per_atom_of_its_element": {"Pd 4d": 0.18, "Zn 3d": 0.007}}, "ground_state": {"method": "r²SCAN", "program": "our DFT code", "energy_above_hull_meV_per_atom": 116, "magnetic_order": "none"}, "notes_on_the_results": {"notes": ["Within 1.5 eV of the Fermi level the density of states, per eV and atom and averaged over about 0.1 eV, is highest (0.35) at the lower end of that range. Within 1.5 eV of the Fermi level it is lowest (0.27) at +0.45 eV.", "The rest of the states lies in shells that aren't named, such as most elements' outer s, or in no orbital, as between the atoms. At the Fermi level it is so large that the named shells are a poor description. Most metals' empty p shells aren't projected on, so their neighbours' counts and shares take in part of that weight.", "The remaining notes are on the crystal's structure and ground state.", "Started from a learned potential's guess instead, DFT relaxes the crystal into another form, with space group Immm and 15.78 Å³ per atom, which is 31 meV per atom lower, and which the energy above the hull doesn't count."]}, "run_times": {"this_property": ["Our DFT code, r²SCAN single point with density of states (14 atoms, 9×9×9 k-mesh, 17×17×17 k-mesh for the density of states): 2.1 min on 16 vCPUs (Intel Xeon)."]}}